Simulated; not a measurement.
{"formula": "Mg2(SO3)(SO4)", "space_group": "P-1", "property": "Bader charges", "method": {"name": "r²SCAN, with Bader's analysis of the density", "program": "our DFT code", "known_error": "In our tests on over 100 crystals, our DFT code's and VASP's mean charges of an element differed by 0.01 e in the median, and by about 0.3 e at most, in perchlorates, where our DFT code's match a calculation with all the electrons."}, "notes": ["Sites are numbered by element in the order of the structure's list, and are given only where an element's atoms differ by 0.05 e or more.", "A Bader charge is not an oxidation state: in a salt it's usually smaller, and in an alloy it also counts how the atoms share the space.", "Our own script averages the atoms' charges, and gives any maximum of the density on a bond between two like atoms of a non-metal or metalloid to those atoms.", "The remaining notes are on the crystal's structure and ground state.", "The gap in r²SCAN is typically 20 to 30% too narrow, by our tests."], "structure": {"cell": {"a": 5.716, "b": 5.806, "c": 9.265, "alpha": 71.92, "beta": 75.38, "gamma": 85.49}, "sites": [["Mg", "2i", 0.0934, 0.225, 0.0274], ["Mg", "2i", 0.2569, 0.1414, 0.4999], ["S", "2i", 0.0055, 0.5496, 0.6894], ["S", "2i", 0.4729, 0.034, 0.8039], ["O", "2i", 0.036, 0.5242, 0.8509], ["O", "2i", 0.0678, 0.8051, 0.5897], ["O", "2i", 0.1693, 0.376, 0.6302], ["O", "2i", 0.2054, 0.9779, 0.902], ["O", "2i", 0.2446, 0.4818, 0.3096], ["O", "2i", 0.3783, 0.1673, 0.1156], ["O", "2i", 0.4742, 0.9777, 0.6498]], "relaxed_in": "r²SCAN", "starting_structure": "a calculated one from the Alexandria database"}, "values": {"mean_charges_e": {"Mg": 1.79, "S": 3.38, "O": -1.47}, "charges_of_unlike_sites_e": {"S1": 4.1, "S2": 2.65, "O1": -1.51, "O2": -1.5, "O3": -1.47, "O4": -1.48, "O5": -1.44, "O6": -1.45, "O7": -1.47}, "mean_basin_volumes_Å3": {"Mg": 5.1, "S": 7.7, "O": 16.4}}, "ground_state": {"method": "r²SCAN", "program": "our DFT code", "energy_above_hull_meV_per_atom": 104, "magnetic_order": "none"}, "run_times": {"this_property": ["Our DFT code, r²SCAN single point with Bader charges (22 atoms, 168 k-points): 20 s on 16 vCPUs (AMD EPYC)."]}}